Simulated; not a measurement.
{"formula": "Ti2Ir2BiAs", "space_group": "Pm", "property": "self-trapping of a carrier as a small polaron", "of": {"carrier": "hole"}, "method": {"name": "r²SCAN supercell at one k-point, searched from several distortions in PBEsol, with the carrier's self-interaction avoided by taking its energy from an orbital of the distorted, neutral cell and its forces from a run with a twentieth of it", "program": "VASP 6.6.1, with our DFT code for the permittivities", "known_error": "In 34 cases in oxides and halides, of which only three were free holes, it agreed with measurement on whether a carrier traps itself."}, "notes": ["A starting distortion around a single atom was calculated for Ti and Bi, and for no other element.", "Only a few of the crystal's bonds and sites were distorted, so a trap elsewhere isn't ruled out.", "The values leave out spin–orbit coupling.", "The remaining notes are on the crystal's structure and ground state.", "With spin–orbit coupling a gap in r²SCAN is usually too narrow, so it needn't be nearer the real one than the gap without."], "caution": "The crystal's structure or ground state is in some doubt; see the notes after the results.", "structure": {"cell": {"a": 10.539, "b": 4.289, "c": 10.606, "beta": 109.55}, "sites": [["Ti", "1a", 0, 0, 0], ["Ti", "1a", 0.2403, 0, 0.7553], ["Ti", "1a", 0.489, 0, 0.5099], ["Ti", "1a", 0.748, 0, 0.2739], ["Ti", "1b", 0.1194, 0.5, 0.3985], ["Ti", "1b", 0.3729, 0.5, 0.1353], ["Ti", "1b", 0.6128, 0.5, 0.8787], ["Ti", "1b", 0.8736, 0.5, 0.635], ["Ir", "1a", 0.0018, 0, 0.7563], ["Ir", "1a", 0.238, 0, 0.5174], ["Ir", "1a", 0.5071, 0, 0.2729], ["Ir", "1a", 0.7437, 0, 0.0078], ["Ir", "1b", 0.1239, 0.5, 0.1172], ["Ir", "1b", 0.3595, 0.5, 0.8732], ["Ir", "1b", 0.604, 0.5, 0.6242], ["Ir", "1b", 0.8728, 0.5, 0.4009], ["Bi", "1a", 0.2441, 0, 0.2622], ["Bi", "1a", 0.4926, 0, 0.0118], ["Bi", "1a", 0.7433, 0, 0.7555], ["Bi", "1b", 0.8746, 0.5, 0.1407], ["As", "1a", 0.9938, 0, 0.5134], ["As", "1b", 0.1202, 0.5, 0.8783], ["As", "1b", 0.3651, 0.5, 0.6342], ["As", "1b", 0.6203, 0.5, 0.39]], "relaxed_in": "r²SCAN", "starting_structure": "a calculated one from the Open Quantum Materials Database"}, "values": {"trapping_energy_eV": 0.0}, "ground_state": {"method": "r²SCAN", "program": "our DFT code", "energy_above_hull_meV_per_atom": 69, "magnetic_order": "none"}, "notes_on_the_results": {"notes": ["The supercell has 72 atoms, and its images lie 10.5 Å apart. In that cell, at one mean-value k-point, away from Γ, VASP relaxed two starting distortions with PBEsol, in which none bound the hole, and then the likeliest of them with r²SCAN. In r²SCAN, at that k-point, the undistorted cell's highest filled orbital is 64% on Ti, 23% on Ir and 12% on Bi, counting only what lies within spheres about the atoms.", "No self-trapped hole was found. From the likeliest starting structure it spread too far to count as localised in both functionals, even when the forces that it exerts on the atoms were artificially increased. So the trapping energy is given as 0. A large polaron, wider than the cell, isn't ruled out.", "The remaining notes are on the crystal's structure and ground state.", "The ground state's band edges weren't searched for again with spin–orbit coupling, so its gap with that may be too wide.", "Spin–orbit coupling narrows the gap in r²SCAN little, if at all. In our tests on such compounds of Pb, Bi or Po, that gap was typically 20 to 30% narrower than HSE06's, which may itself be too wide."]}, "run_times": {"this_property": ["Our DFT code, r²SCAN single point (24 atoms, 24 k-points): 58 s on 4 vCPUs (Intel Xeon).", "Our DFT code, r²SCAN DFPT Γ-point phonons, permittivity and Born charges with their ground state (24 atoms, 63 k-points, 250-point k-mesh for the density and further k-points of its own for the field's response): 12 min on 16 vCPUs (AMD EPYC)."]}}